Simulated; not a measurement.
{"series": "Core levels after adsorption of HCOOH on monoclinic HfO₂(-111)", "what_changes": "how the surface is ended", "about": "These values are gathered from the members' own records, and the series may have further members that aren't given here. A pair of members is compared in the methods that have both. The methods disagree on it if two put it in opposite orders, each by more than any stated margin, and it's otherwise too close to tell if one is within that margin. Signs are counted likewise. A percentage is null where the mean size is within the margin. Agreement between methods doesn't show that they're right.", "quantities": [{"quantity": "O 1s binding energy from the clean face's vacuum level, in eV", "methods_and_checks": ["Plane-wave PAW DFT in VASP 6.6.1, as the difference of total energies with and without a core hole, corrected on a surface for the hole's periodic images. Each functional takes the same structure, which r²SCAN+rVV10 in our DFT code relaxed, mostly from a learned potential's proposal. Each element's binding energies are tied to one measured line, so the functionals' agreement on their size shows little, and it's their changes between members that test them. The runs have a frozen core, and on our test molecules r²SCAN's 2p shifts of Al, Si, P and S were on average 6 to 7% larger than all-electron PySCF's, by up to 0.6 eV, and some metals' were off by as large a share or more. A small shift whose initial- and final-state parts nearly cancel can be off by a larger one. A member with unlike atoms of an element gives the sort that its note names. Unless the quantity names an element, that atom can be of another element from one member to the next, as the one that binds comes first. Outside metals each face has its own zero, its vacuum level, so a change of binding energy between faces includes that of their potentials, and spectra wouldn't show it as it stands. Members can differ in their site and coverage, and their own records have the known errors."], "members": [{"member": "bare monoclinic HfO₂(-111)", "note": "1s of O in HCOOH, bonded to C, and to Hf of the surface; its sort is unchecked against measurements", "r²SCAN": 536.36, "HSE06": 536.32, "PBEsol": 536.47}, {"member": "chlorinated monoclinic HfO₂(-111), with 2.3 terminal Cl and 6.9 bridging Cl per nm²", "note": "1s of O in HCOOH, bonded to C, and to Hf of the surface; its sort is unchecked against measurements", "r²SCAN": 538.96, "HSE06": 538.96, "PBEsol": 538.95}, {"member": "fluorinated monoclinic HfO₂(-111), with 18.3 F per nm²", "note": "1s of O in HCOOH, bonded to C, and to Hf of the surface; its sort is unchecked against measurements", "r²SCAN": 539.73, "HSE06": 539.76, "PBEsol": 539.69}, {"member": "hydroxylated monoclinic HfO₂(-111), with 2.3 terminal OH and 2.3 bridging OH per nm²", "note": "1s of O in HCOOH, bonded to C, and to Hf of the surface; its sort is unchecked against measurements", "r²SCAN": 537.84, "HSE06": 537.85, "PBEsol": 537.81}, {"member": "hydroxylated monoclinic HfO₂(-111), with 2.3 terminal OH, 2.3 bridging OH and 2.3 H₂O per nm²", "note": "1s of O in HCOOH, bonded to C, and to Hf of the surface; its own record has a doubt; its sort is unchecked against measurements", "r²SCAN": 537.4, "HSE06": 537.38, "PBEsol": 537.39}], "agreement": {"margin": 0.1, "all methods": {"on_each_member's_sign": {"agree": 5, "disagree": 0}, "on_each_pair's_order": {"agree": 10, "disagree": 0}}, "HSE06 against r²SCAN": {"on_each_member's_sign": {"agree": 5, "disagree": 0}, "on_each_pair's_order": {"agree": 10, "disagree": 0}, "mean_difference": -0.004, "mean_absolute_difference_as_percent_of_the_mean_size": 0.0, "mean_absolute_difference_in_changes_between_members_as_percent_of_their_mean_size": 2.0}, "PBEsol against r²SCAN": {"on_each_member's_sign": {"agree": 5, "disagree": 0}, "on_each_pair's_order": {"agree": 10, "disagree": 0}, "mean_difference": 0.004, "mean_absolute_difference_as_percent_of_the_mean_size": 0.0, "mean_absolute_difference_in_changes_between_members_as_percent_of_their_mean_size": 3.9}}}, {"quantity": "shift from free HCOOH's O bonded to C, in eV", "methods_and_checks": ["Plane-wave PAW DFT in VASP 6.6.1, as the difference of total energies with and without a core hole, corrected on a surface for the hole's periodic images. Each functional takes the same structure, which r²SCAN+rVV10 in our DFT code relaxed, mostly from a learned potential's proposal. Each element's binding energies are tied to one measured line, so the functionals' agreement on their size shows little, and it's their changes between members that test them. The runs have a frozen core, and on our test molecules r²SCAN's 2p shifts of Al, Si, P and S were on average 6 to 7% larger than all-electron PySCF's, by up to 0.6 eV, and some metals' were off by as large a share or more. A small shift whose initial- and final-state parts nearly cancel can be off by a larger one. A member with unlike atoms of an element gives the sort that its note names. Unless the quantity names an element, that atom can be of another element from one member to the next, as the one that binds comes first. Outside metals each face has its own zero, its vacuum level, so a change of binding energy between faces includes that of their potentials, and spectra wouldn't show it as it stands. Members can differ in their site and coverage, and their own records have the known errors."], "members": [{"member": "bare monoclinic HfO₂(-111)", "note": "1s of O in HCOOH, bonded to C, and to Hf of the surface; counted from free HCOOH's O bonded to C; its sort is unchecked against measurements", "r²SCAN": -2.52, "HSE06": -2.55, "PBEsol": -2.5}, {"member": "chlorinated monoclinic HfO₂(-111), with 2.3 terminal Cl and 6.9 bridging Cl per nm²", "note": "1s of O in HCOOH, bonded to C, and to Hf of the surface; counted from free HCOOH's O bonded to C; its sort is unchecked against measurements", "r²SCAN": 0.08, "HSE06": 0.08, "PBEsol": -0.01}, {"member": "fluorinated monoclinic HfO₂(-111), with 18.3 F per nm²", "note": "1s of O in HCOOH, bonded to C, and to Hf of the surface; counted from free HCOOH's O bonded to C; its sort is unchecked against measurements", "r²SCAN": 0.85, "HSE06": 0.88, "PBEsol": 0.73}, {"member": "hydroxylated monoclinic HfO₂(-111), with 2.3 terminal OH and 2.3 bridging OH per nm²", "note": "1s of O in HCOOH, bonded to C, and to Hf of the surface; counted from free HCOOH's O bonded to C; its sort is unchecked against measurements", "r²SCAN": -1.04, "HSE06": -1.02, "PBEsol": -1.15}, {"member": "hydroxylated monoclinic HfO₂(-111), with 2.3 terminal OH, 2.3 bridging OH and 2.3 H₂O per nm²", "note": "1s of O in HCOOH, bonded to C, and to Hf of the surface; counted from free HCOOH's O bonded to C; its own record has a doubt; its sort is unchecked against measurements", "r²SCAN": -1.48, "HSE06": -1.49, "PBEsol": -1.57}], "agreement": {"margin": 0.1, "all methods": {"on_each_member's_sign": {"agree": 4, "disagree": 0, "too_close_to_tell": 1}, "on_each_pair's_order": {"agree": 10, "disagree": 0}}, "HSE06 against r²SCAN": {"on_each_member's_sign": {"agree": 4, "disagree": 0, "too_close_to_tell": 1}, "on_each_pair's_order": {"agree": 10, "disagree": 0}, "mean_difference": 0.002, "mean_absolute_difference_as_percent_of_the_mean_size": 1.5, "mean_absolute_difference_in_changes_between_members_as_percent_of_their_mean_size": 1.8}, "PBEsol against r²SCAN": {"on_each_member's_sign": {"agree": 4, "disagree": 0, "too_close_to_tell": 1}, "on_each_pair's_order": {"agree": 10, "disagree": 0}, "mean_difference": -0.078, "mean_absolute_difference_as_percent_of_the_mean_size": 7.2, "mean_absolute_difference_in_changes_between_members_as_percent_of_their_mean_size": 3.6}}}, {"quantity": "C 1s binding energy from the clean face's vacuum level, in eV", "methods_and_checks": ["Plane-wave PAW DFT in VASP 6.6.1, as the difference of total energies with and without a core hole, corrected on a surface for the hole's periodic images. Each functional takes the same structure, which r²SCAN+rVV10 in our DFT code relaxed, mostly from a learned potential's proposal. Each element's binding energies are tied to one measured line, so the functionals' agreement on their size shows little, and it's their changes between members that test them. The runs have a frozen core, and on our test molecules r²SCAN's 2p shifts of Al, Si, P and S were on average 6 to 7% larger than all-electron PySCF's, by up to 0.6 eV, and some metals' were off by as large a share or more. A small shift whose initial- and final-state parts nearly cancel can be off by a larger one. A member with unlike atoms of an element gives the sort that its note names. Unless the quantity names an element, that atom can be of another element from one member to the next, as the one that binds comes first. Outside metals each face has its own zero, its vacuum level, so a change of binding energy between faces includes that of their potentials, and spectra wouldn't show it as it stands. Members can differ in their site and coverage, and their own records have the known errors."], "members": [{"member": "bare monoclinic HfO₂(-111)", "note": "1s of C in HCOOH, bonded to H and 2 O, and to O of the surface; its sort is unchecked against measurements", "r²SCAN": 294.35, "HSE06": 294.54, "PBEsol": 294.22}, {"member": "chlorinated monoclinic HfO₂(-111), with 2.3 terminal Cl and 6.9 bridging Cl per nm²", "note": "1s of C in HCOOH, bonded to H and 2 O; its own record has a doubt; its sort is unchecked against measurements. Its energy was slow to settle, probably as electrons drifted into a level that the hole pulls down, so every functional's value may include some or all of that transfer.", "HSE06": 295.7, "PBEsol": 295.07}, {"member": "fluorinated monoclinic HfO₂(-111), with 18.3 F per nm²", "note": "1s of C in HCOOH, bonded to H and 2 O; its own record has a doubt; its sort is unchecked against measurements. Its energy was slow to settle, probably as electrons drifted into a level that the hole pulls down, so every functional's value may include some or all of that transfer.", "HSE06": 296.82, "PBEsol": 296.22}, {"member": "hydroxylated monoclinic HfO₂(-111), with 2.3 terminal OH and 2.3 bridging OH per nm²", "note": "1s of C in HCOOH, bonded to H and 2 O; its own record has a doubt; its sort is unchecked against measurements. Its energy was slow to settle, probably as electrons drifted into a level that the hole pulls down, so every functional's value may include some or all of that transfer.", "r²SCAN": 294.43, "HSE06": 294.84, "PBEsol": 294.16}, {"member": "hydroxylated monoclinic HfO₂(-111), with 2.3 terminal OH, 2.3 bridging OH and 2.3 H₂O per nm²", "note": "1s of C in HCOOH, bonded to H and 2 O; its own record has a doubt; its sort is unchecked against measurements. Its energy was slow to settle, probably as electrons drifted into a level that the hole pulls down, so every functional's value may include some or all of that transfer.", "r²SCAN": 294.0, "HSE06": 294.41, "PBEsol": 293.82}]}, {"quantity": "shift from free HCOOH's C bonded to H and 2 O, in eV", "methods_and_checks": ["Plane-wave PAW DFT in VASP 6.6.1, as the difference of total energies with and without a core hole, corrected on a surface for the hole's periodic images. Each functional takes the same structure, which r²SCAN+rVV10 in our DFT code relaxed, mostly from a learned potential's proposal. Each element's binding energies are tied to one measured line, so the functionals' agreement on their size shows little, and it's their changes between members that test them. The runs have a frozen core, and on our test molecules r²SCAN's 2p shifts of Al, Si, P and S were on average 6 to 7% larger than all-electron PySCF's, by up to 0.6 eV, and some metals' were off by as large a share or more. A small shift whose initial- and final-state parts nearly cancel can be off by a larger one. A member with unlike atoms of an element gives the sort that its note names. Unless the quantity names an element, that atom can be of another element from one member to the next, as the one that binds comes first. Outside metals each face has its own zero, its vacuum level, so a change of binding energy between faces includes that of their potentials, and spectra wouldn't show it as it stands. Members can differ in their site and coverage, and their own records have the known errors."], "members": [{"member": "bare monoclinic HfO₂(-111)", "note": "1s of C in HCOOH, bonded to H and 2 O, and to O of the surface; counted from free HCOOH's C bonded to H and 2 O; its sort is unchecked against measurements", "r²SCAN": -1.38, "HSE06": -1.38, "PBEsol": -1.37}, {"member": "chlorinated monoclinic HfO₂(-111), with 2.3 terminal Cl and 6.9 bridging Cl per nm²", "note": "1s of C in HCOOH, bonded to H and 2 O; counted from free HCOOH's C bonded to H and 2 O; its own record has a doubt; its sort is unchecked against measurements. Its energy was slow to settle, probably as electrons drifted into a level that the hole pulls down, so every functional's value may include some or all of that transfer.", "HSE06": -0.21, "PBEsol": -0.51}, {"member": "fluorinated monoclinic HfO₂(-111), with 18.3 F per nm²", "note": "1s of C in HCOOH, bonded to H and 2 O; counted from free HCOOH's C bonded to H and 2 O; its own record has a doubt; its sort is unchecked against measurements. Its energy was slow to settle, probably as electrons drifted into a level that the hole pulls down, so every functional's value may include some or all of that transfer.", "HSE06": 0.91, "PBEsol": 0.63}, {"member": "hydroxylated monoclinic HfO₂(-111), with 2.3 terminal OH and 2.3 bridging OH per nm²", "note": "1s of C in HCOOH, bonded to H and 2 O; counted from free HCOOH's C bonded to H and 2 O; its own record has a doubt; its sort is unchecked against measurements. Its energy was slow to settle, probably as electrons drifted into a level that the hole pulls down, so every functional's value may include some or all of that transfer.", "r²SCAN": -1.29, "HSE06": -1.08, "PBEsol": -1.43}, {"member": "hydroxylated monoclinic HfO₂(-111), with 2.3 terminal OH, 2.3 bridging OH and 2.3 H₂O per nm²", "note": "1s of C in HCOOH, bonded to H and 2 O; counted from free HCOOH's C bonded to H and 2 O; its own record has a doubt; its sort is unchecked against measurements. Its energy was slow to settle, probably as electrons drifted into a level that the hole pulls down, so every functional's value may include some or all of that transfer.", "r²SCAN": -1.72, "HSE06": -1.51, "PBEsol": -1.77}]}, {"quantity": "shift from free HCOOH's O bonded to H and C, in eV", "methods_and_checks": ["Plane-wave PAW DFT in VASP 6.6.1, as the difference of total energies with and without a core hole, corrected on a surface for the hole's periodic images. Each functional takes the same structure, which r²SCAN+rVV10 in our DFT code relaxed, mostly from a learned potential's proposal. Each element's binding energies are tied to one measured line, so the functionals' agreement on their size shows little, and it's their changes between members that test them. The runs have a frozen core, and on our test molecules r²SCAN's 2p shifts of Al, Si, P and S were on average 6 to 7% larger than all-electron PySCF's, by up to 0.6 eV, and some metals' were off by as large a share or more. A small shift whose initial- and final-state parts nearly cancel can be off by a larger one. A member with unlike atoms of an element gives the sort that its note names. Unless the quantity names an element, that atom can be of another element from one member to the next, as the one that binds comes first. Outside metals each face has its own zero, its vacuum level, so a change of binding energy between faces includes that of their potentials, and spectra wouldn't show it as it stands. Members can differ in their site and coverage, and their own records have the known errors."], "members": [{"member": "bare monoclinic HfO₂(-111)", "note": "1s of O in HCOOH, bonded to H and C, and to Hf of the surface; counted from free HCOOH's O bonded to H and C; its sort is unchecked against measurements", "r²SCAN": -2.52, "HSE06": -2.49, "PBEsol": -2.5}, {"member": "chlorinated monoclinic HfO₂(-111), with 2.3 terminal Cl and 6.9 bridging Cl per nm²", "note": "1s of O in HCOOH, bonded to H and C; counted from free HCOOH's O bonded to H and C; its sort is unchecked against measurements", "r²SCAN": -0.6, "HSE06": -0.56, "PBEsol": -0.73}, {"member": "fluorinated monoclinic HfO₂(-111), with 18.3 F per nm²", "note": "1s of O in HCOOH, bonded to H and C; counted from free HCOOH's O bonded to H and C; its sort is unchecked against measurements", "r²SCAN": 0.22, "HSE06": 0.27, "PBEsol": 0.1}, {"member": "hydroxylated monoclinic HfO₂(-111), with 2.3 terminal OH and 2.3 bridging OH per nm²", "note": "1s of O in HCOOH, bonded to H and C; counted from free HCOOH's O bonded to H and C; its sort is unchecked against measurements", "r²SCAN": -1.75, "HSE06": -1.71, "PBEsol": -1.86}, {"member": "hydroxylated monoclinic HfO₂(-111), with 2.3 terminal OH, 2.3 bridging OH and 2.3 H₂O per nm²", "note": "1s of O in HCOOH, bonded to H and C; counted from free HCOOH's O bonded to H and C; its own record has a doubt; its sort is unchecked against measurements", "r²SCAN": -2.55, "HSE06": -2.54, "PBEsol": -2.61}], "agreement": {"margin": 0.1, "all methods": {"on_each_member's_sign": {"agree": 4, "disagree": 0, "too_close_to_tell": 1}, "on_each_pair's_order": {"agree": 9, "disagree": 0, "too_close_to_tell": 1}}, "HSE06 against r²SCAN": {"on_each_member's_sign": {"agree": 5, "disagree": 0}, "on_each_pair's_order": {"agree": 9, "disagree": 0, "too_close_to_tell": 1}, "mean_difference": 0.034, "mean_absolute_difference_as_percent_of_the_mean_size": 2.2, "mean_absolute_difference_in_changes_between_members_as_percent_of_their_mean_size": 1.2}, "PBEsol against r²SCAN": {"on_each_member's_sign": {"agree": 4, "disagree": 0, "too_close_to_tell": 1}, "on_each_pair's_order": {"agree": 9, "disagree": 0, "too_close_to_tell": 1}, "mean_difference": -0.08, "mean_absolute_difference_as_percent_of_the_mean_size": 5.8, "mean_absolute_difference_in_changes_between_members_as_percent_of_their_mean_size": 4.8}}}, {"quantity": "shift from the substrate's own line, of a surface atom that the species has changed, in eV", "methods_and_checks": ["Plane-wave PAW DFT in VASP 6.6.1, as the difference of total energies with and without a core hole, corrected on a surface for the hole's periodic images. Each functional takes the same structure, which r²SCAN+rVV10 in our DFT code relaxed, mostly from a learned potential's proposal. Each element's binding energies are tied to one measured line, so the functionals' agreement on their size shows little, and it's their changes between members that test them. The runs have a frozen core, and on our test molecules r²SCAN's 2p shifts of Al, Si, P and S were on average 6 to 7% larger than all-electron PySCF's, by up to 0.6 eV, and some metals' were off by as large a share or more. A small shift whose initial- and final-state parts nearly cancel can be off by a larger one. A member with unlike atoms of an element gives the sort that its note names. Unless the quantity names an element, that atom can be of another element from one member to the next, as the one that binds comes first. Outside metals each face has its own zero, its vacuum level, so a change of binding energy between faces includes that of their potentials, and spectra wouldn't show it as it stands. Members can differ in their site and coverage, and their own records have the known errors."], "members": [{"member": "bare monoclinic HfO₂(-111)", "note": "4f7/2 of surface Hf bonded to 6 O, and to O of the species; its sort is unchecked against measurements", "r²SCAN": 0.05, "HSE06": 0.07, "PBEsol": 0.05}, {"member": "chlorinated monoclinic HfO₂(-111), with 2.3 terminal Cl and 6.9 bridging Cl per nm²", "note": "4f7/2 of surface Hf bonded to 4 O and 3 Cl, and to O of the species; its sort is unchecked against measurements", "r²SCAN": 0.39, "HSE06": 0.42, "PBEsol": 0.36}, {"member": "fluorinated monoclinic HfO₂(-111), with 18.3 F per nm²", "note": "4f7/2 of surface Hf bonded to 3 O and 4 F, and to O of the species; its sort is unchecked against measurements", "r²SCAN": 1.07, "HSE06": 1.11, "PBEsol": 1.02}, {"member": "hydroxylated monoclinic HfO₂(-111), with 2.3 terminal OH and 2.3 bridging OH per nm²", "note": "4f7/2 of surface Hf bonded to 6 O, and to O of the species; its sort is unchecked against measurements", "r²SCAN": 0.23, "HSE06": 0.25, "PBEsol": 0.22}, {"member": "hydroxylated monoclinic HfO₂(-111), with 2.3 terminal OH, 2.3 bridging OH and 2.3 H₂O per nm²", "note": "4f7/2 of surface Hf bonded to 6 O, and to O of the species; its own record has a doubt; its sort is unchecked against measurements", "r²SCAN": 0.32, "HSE06": 0.34, "PBEsol": 0.31}], "agreement": {"margin": 0.1, "all methods": {"on_each_member's_sign": {"agree": 4, "disagree": 0, "too_close_to_tell": 1}, "on_each_pair's_order": {"agree": 8, "disagree": 0, "too_close_to_tell": 2}}, "HSE06 against r²SCAN": {"on_each_member's_sign": {"agree": 4, "disagree": 0, "too_close_to_tell": 1}, "on_each_pair's_order": {"agree": 8, "disagree": 0, "too_close_to_tell": 2}, "mean_difference": 0.026, "mean_absolute_difference_as_percent_of_the_mean_size": 6.3, "mean_absolute_difference_in_changes_between_members_as_percent_of_their_mean_size": 2.3}, "PBEsol against r²SCAN": {"on_each_member's_sign": {"agree": 4, "disagree": 0, "too_close_to_tell": 1}, "on_each_pair's_order": {"agree": 8, "disagree": 0, "too_close_to_tell": 2}, "mean_difference": -0.02, "mean_absolute_difference_as_percent_of_the_mean_size": 4.9, "mean_absolute_difference_in_changes_between_members_as_percent_of_their_mean_size": 5.5}}}]}